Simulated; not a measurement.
{"formula": "BaTe", "space_group": "Fm-3m", "property": "core-level binding energy in X-ray photoemission", "of": {"line": "Ba 3d5/2"}, "method": {"name": "HSE06 without the valence electrons' spin–orbit coupling, with a core electron taken out of one atom in a supercell of 32 atoms, and the valence electrons relaxed (ΔSCF)", "program": "dft", "known_error": "In our tests without moments, this calculation in HSE06 put 15 measured lines of elements past Ti too low by 0.4 to 2.8 eV, and in our runs it put the 3d lines of Ba and Cs about 5 eV below estimates that add r²SCAN's shift to the metal's measured line, so only differences between one element's crystals should be set against measurements."}, "notes": ["The hole leaves the supercell charged. The DFT code adds 0.35 eV for its periodic images, with the electrons' permittivity of 5.4 that it gives in r²SCAN.", "Counted from the valence band's top, an energy tells as much of that top as of the atom's charge, and a spectrum that is counted from the Fermi level would lie higher.", "If the valence band's top is mainly of the p states of Te, spin–orbit coupling would raise it, and the energy with it, by tenths of an eV.", "The energies are the calculation's own, with no measured line to set their scale. In the supercell, the DFT code's search for a lower state of the electrons was off. Satellites, vibrations and surfaces are left out.", "The remaining notes are on the crystal's structure and ground state.", "The gap in r²SCAN+rVV10 is typically 20 to 30% too narrow, by our tests.", "With spin–orbit coupling a gap in r²SCAN+rVV10 is usually too narrow, so it needn't be nearer the real one than the gap without."], "structure": {"cell": {"a": 7.016}, "sites": [["Ba", "4a", 0, 0, 0], ["Te", "4b", 0.5, 0.5, 0.5]], "relaxed_in": "r²SCAN+rVV10", "starting_structure": "a measured one from the Crystallography Open Database"}, "values": {"binding_energy_from_the_valence_band_top_eV": 775.24, "counted_from": "the valence band's top"}, "ground_state": {"method": "r²SCAN+rVV10", "program": "dft", "energy_above_hull_meV_per_atom": 0, "magnetic_order": "none"}, "notes_on_the_results": {"notes": ["The same calculation in plain r²SCAN gives 778.34 eV. Part of that difference is the core's own, and alike in all of the element's crystals."]}, "run_times": {"this_property": ["HSE06 single point (2 atoms, 128 k-points): 5 s on 16 vCPUs (AMD EPYC).", "r²SCAN DFPT permittivity and Born charges with their ground state (2 atoms, 6×6×6 k-mesh, 6×6×6 k-mesh for the density and further k-points of its own for the field's response): 10 s on 4 vCPUs (AMD EPYC).", "pydefect, image-charge correction: 2 s on 4 vCPUs (Intel Xeon).", "HSE06 ΔSCF core-level binding energy from a ground state and a spin-polarised core-hole run (32 atoms, 2×2×2 k-mesh): 15 min on 32 vCPUs (Intel Xeon).", "r²SCAN+rVV10 single point (2 atoms, 128 k-points): 4 s on 4 vCPUs (AMD EPYC).", "r²SCAN single point (2 atoms, 128 k-points): 3 s on 4 vCPUs (AMD EPYC).", "r²SCAN ΔSCF core-level binding energy from a ground state and a spin-polarised core-hole run (32 atoms, 2×2×2 k-mesh): 29 s on 16 vCPUs (AMD EPYC).", "Together these used 8.2 vCPU-hours."]}}